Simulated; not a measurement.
{"material": "amorphous Ti₀.₇Zr₀.₃O₂ on 4H-SiC", "family": "amorphous insulators on GaN and silicon carbide", "design": {"channel": "4H-SiC", "host": "Ti", "guest": "Zr", "share": 0.3, "nitrogen": 0}, "what": "one cell of amorphous Ti₀.₇Zr₀.₃O₂", "formula": "Ti24Zr10O68", "method": "Quenched from the melt with the learned potential PET-MAD, which also gave the vibrations, and relaxed with its cell in r²SCAN (our DFT code). The gap with vibrations is from one snapshot, so its difference from the gap at rest is noisy. A gap is at Γ. It passes over one filled level for every 20 anions, and up to as many empty ones that are spread over fewer than ten atoms. The number of empty levels that are passed over is 1 in r²SCAN, 0 in HSE06, and in dielectric-dependent PBE0 0 at rest and 2 in the snapshot. So those four gaps may not all end on the same level. With no empty level passed over in each, and the same filled ones, the gaps would be 3.39, 4.59, 4.98 and 4.50 eV. Our DFT code is version 0.2.0, and VASP is version 6.6.1, in our patched build r10. PET-MAD gives forces in two ways, as the gradient of its energy and by a quicker direct prediction, which needn't agree with it. This cell was quenched with the gradient, and the glasses in the method's own check against measurements with the direct forces. The optical permittivity is from r²SCAN in VASP.", "check_against_measurements": {"summary": "Barriers for holes were compared with 18 photoemission values from three groups, mostly of simple oxides on GaN. A change of insulator within one group's values was 0.63 eV off, against 1.03 eV for predicting no change, but among the metal oxides alone it was hardly better than predicting no change. Barriers for electrons failed the same check (1.6 eV off, no better than no change), and oxynitrides, the interface's own dipole and the other properties are unchecked.", "properties": {"barrier for holes": {"bar": "missed, with an error in a change of 0.63 eV, where 0.5 was allowed and predicting no change gives 1.03", "least_change_taken_as_resolved": "0.65 eV"}}, "failed": {"barrier for electrons": "an error in a change of 1.63 eV, against a bar of 0.50 and 1.60 for predicting no change"}}, "known_limit": "Against 12 measured cases on GaN and SiC, ten of this method's conduction edges were within about 0.8 eV, as often high as low. MgO's was about 3 eV too low, and that of an oxide of Al and Ti 1.5 eV too high. So a change in the barrier for electrons between insulators was no better than predicting none.", "caveats": ["By our own rule, a cell is partly crystallised if its cations' strongest Bragg peak is over half a perfect crystal's. Glassy ones have 0.15 to 0.4 of it, and some lie between.", "The hybrid's gaps of these glasses can miss those of real films by about 2 eV either way. Silica's is 9.9 eV against a measured 8.9 (Afanas'ev and Stesmans, 2000), and MgO's barriers on GaN are 2.3 eV for holes and 0.1 for electrons, against a measured 1.2 and 2.8 (Supardan and colleagues, 2019)."], "quench_ps": 14.1, "partly_crystallised": false, "density_g_cm3": 4.022, "optical_permittivity_zz": 4.732, "gap_ev": {"r2scan": 3.44, "hse06": 4.587, "dielectric_dependent_pbe0": 4.98, "dielectric_dependent_pbe0_with_vibrations": 4.653}, "cations": {"Ti": {"anions_around": 5.333, "median_bond_angstrom": 1.917}, "Zr": {"anions_around": 6.5, "median_bond_angstrom": 2.13}}, "largest_force_left_ev_angstrom": 0.044, "structure_from_learned_potential": {"lattice_angstrom": [[10.97, 0.0, 0.0], [0.0, 10.97, 0.0], [0.0, 0.0, 10.97]], "sites_fractional": [["O", 0.4322, 0.9329, 0.0162], ["Ti", 0.531, 0.5671, 0.1218], ["Ti", 0.7101, 0.8606, 0.7908], ["Ti", 0.5471, 0.2356, 0.4884], ["O", 0.0022, 0.2951, 0.1414], ["O", 0.7602, 0.5174, 0.7664], ["O", 0.1886, 0.632, 0.295], ["Ti", 0.0584, 0.8479, 0.1314], ["Ti", 0.2615, 0.6455, 0.4522], ["Zr", 0.5657, 0.1946, 0.8138], ["O", 0.3912, 0.6553, 0.0844], ["O", 0.0097, 0.0334, 0.1129], ["Ti", 0.4432, 0.9407, 0.5072], ["Zr", 0.3939, 0.4286, 0.7029], ["O", 0.4263, 0.2825, 0.3856], ["O", 0.6358, 0.067, 0.2584], ["O", 0.1724, 0.8128, 0.4462], ["O", 0.0113, 0.3921, 0.7732], ["Ti", 0.0905, 0.471, 0.9117], ["O", 0.7318, 0.2533, 0.7514], ["Zr", 0.3392, 0.0215, 0.1452], ["Ti", 0.7927, 0.6357, 0.6039], ["O", 0.5539, 0.0704, 0.4976], ["O", 0.238, 0.331, 0.7092], ["O", 0.5718, 0.6174, 0.6121], ["O", 0.6145, 0.5481, 0.9842], ["O", 0.226, 0.3946, 0.2541], ["O", 0.7269, 0.5719, 0.4434], ["O", 0.1654, 0.1057, 0.7486], ["Ti", 0.9358, 0.1035, 0.4924], ["O", 0.293, 0.0059, 0.5311], ["O", 0.8678, 0.9412, 0.822], ["Zr", 0.5462, 0.656, 0.4251], ["O", 0.7814, 0.7292, 0.8869], ["O", 0.4583, 0.1719, 0.1521], ["O", 0.4099, 0.313, 0.8541], ["O", 0.9334, 0.6734, 0.6972], ["Ti", 0.0898, 0.1709, 0.0345], ["O", 0.9659, 0.5831, 0.9342], ["O", 0.0148, 0.9677, 0.5662], ["O", 0.5672, 0.8384, 0.4162], ["O", 0.3716, 0.9697, 0.3261], ["Ti", 0.8267, 0.397, 0.4351], ["O", 0.0846, 0.0924, 0.385], ["O", 0.0766, 0.856, 0.7482], ["O", 0.8876, 0.7165, 0.4749], ["Ti", 0.2094, 0.9674, 0.392], ["O", 0.2314, 0.1762, 0.2161], ["O", 0.1904, 0.9192, 0.209], ["Ti", 0.8855, 0.0122, 0.9909], ["O", 0.9388, 0.1611, 0.6476], ["O", 0.1353, 0.7744, 0.9921], ["Zr", 0.0885, 0.2688, 0.3148], ["O", 0.1183, 0.3469, 0.4729], ["O", 0.4377, 0.4315, 0.1599], ["O", 0.4838, 0.8954, 0.6612], ["O", 0.6217, 0.6318, 0.2449], ["O", 0.8992, 0.4685, 0.2981], ["O", 0.8913, 0.4479, 0.5785], ["Ti", 0.3687, 0.2912, 0.2337], ["O", 0.9841, 0.1276, 0.9065], ["O", 0.752, 0.0701, 0.0536], ["O", 0.5116, 0.2957, 0.6413], ["O", 0.9889, 0.7438, 0.2317], ["O", 0.6189, 0.0074, 0.8257], ["Ti", 0.2685, 0.2096, 0.8387], ["Ti", 0.7748, 0.5685, 0.9394], ["Ti", 0.8587, 0.3977, 0.1342], ["Zr", 0.111, 0.4444, 0.6171], ["O", 0.2331, 0.0965, 0.9921], ["O", 0.7641, 0.8356, 0.2735], ["Ti", 0.6874, 0.9519, 0.3585], ["Zr", 0.8291, 0.6666, 0.2862], ["O", 0.5632, 0.7807, 0.8348], ["Ti", 0.4524, 0.9331, 0.8516], ["O", 0.7303, 0.3114, 0.1818], ["Ti", 0.0226, 0.0373, 0.7324], ["O", 0.6813, 0.3177, 0.4499], ["O", 0.8169, 0.5649, 0.1138], ["Ti", 0.2758, 0.544, 0.1953], ["O", 0.8019, 0.0203, 0.4575], ["O", 0.7321, 0.7921, 0.6454], ["Ti", 0.8391, 0.3703, 0.7761], ["O", 0.3347, 0.8098, 0.8146], ["O", 0.1156, 0.6159, 0.5433], ["O", 0.1752, 0.5657, 0.8082], ["O", 0.1571, 0.3064, 0.9445], ["O", 0.6026, 0.2372, 0.9783], ["O", 0.8376, 0.3909, 0.9539], ["Zr", 0.2853, 0.6726, 0.9273], ["O", 0.1942, 0.534, 0.0421], ["O", 0.9169, 0.8492, 0.027], ["O", 0.9122, 0.2514, 0.3977], ["Ti", 0.4692, 0.7219, 0.7004], ["Zr", 0.9758, 0.7601, 0.8689], ["Ti", 0.6432, 0.1763, 0.1261], ["O", 0.3037, 0.5057, 0.5633], ["O", 0.4, 0.0895, 0.8099], ["O", 0.3875, 0.7395, 0.5286], ["O", 0.3984, 0.586, 0.346], ["O", 0.4101, 0.5886, 0.7989], ["Zr", 0.0313, 0.7819, 0.5734]]}, "structure_after_r2scan": {"lattice_angstrom": [[11.316, 0.157, -0.007], [0.157, 10.579, -0.294], [-0.007, -0.294, 10.87]], "sites_fractional": [["O", 0.3799, 0.8867, 0.0024], ["Ti", 0.5328, 0.548, 0.1108], ["Ti", 0.6921, 0.8382, 0.7979], ["Ti", 0.5759, 0.2223, 0.4837], ["O", 0.0167, 0.2978, 0.1438], ["O", 0.7814, 0.4675, 0.7699], ["O", 0.1906, 0.6298, 0.2839], ["Ti", 0.0506, 0.8639, 0.1313], ["Ti", 0.2603, 0.6523, 0.4428], ["Zr", 0.5615, 0.1939, 0.825], ["O", 0.3975, 0.6455, 0.0853], ["O", 0.0009, 0.0439, 0.0993], ["Ti", 0.4454, 0.9306, 0.5047], ["Zr", 0.4105, 0.4344, 0.6791], ["O", 0.4627, 0.3035, 0.3946], ["O", 0.6383, 0.1074, 0.2969], ["O", 0.18, 0.828, 0.4547], ["O", 0.0202, 0.401, 0.7657], ["Ti", 0.0924, 0.4869, 0.9019], ["O", 0.7333, 0.2157, 0.7831], ["Zr", 0.3364, 0.0031, 0.1526], ["Ti", 0.8161, 0.6425, 0.5781], ["O", 0.5662, 0.051, 0.506], ["O", 0.2486, 0.3434, 0.6953], ["O", 0.5222, 0.5709, 0.6024], ["O", 0.6231, 0.5266, 0.9737], ["O", 0.2381, 0.3772, 0.2353], ["O", 0.7252, 0.5706, 0.4408], ["O", 0.168, 0.1156, 0.7534], ["Ti", 0.9325, 0.1195, 0.4901], ["O", 0.3095, 0.0294, 0.528], ["O", 0.8397, 0.9315, 0.8256], ["Zr", 0.5427, 0.6423, 0.42], ["O", 0.776, 0.7127, 0.8814], ["O", 0.4586, 0.1491, 0.1579], ["O", 0.4159, 0.3303, 0.8426], ["O", 0.939, 0.6834, 0.6883], ["Ti", 0.0805, 0.1806, 0.0221], ["O", 0.962, 0.5842, 0.9414], ["O", 0.0149, 0.987, 0.5683], ["O", 0.5791, 0.827, 0.4198], ["O", 0.3777, 0.9347, 0.3249], ["Ti", 0.8295, 0.4043, 0.4261], ["O", 0.0769, 0.0881, 0.3857], ["O", 0.0639, 0.876, 0.7541], ["O", 0.8874, 0.7397, 0.4672], ["Ti", 0.2202, 0.9843, 0.3948], ["O", 0.2668, 0.1542, 0.2924], ["O", 0.1833, 0.923, 0.2134], ["Ti", 0.8705, 0.0143, 0.9834], ["O", 0.9334, 0.1912, 0.6519], ["O", 0.1257, 0.789, 0.9904], ["Zr", 0.1052, 0.263, 0.3164], ["O", 0.1263, 0.3498, 0.4727], ["O", 0.4451, 0.4136, 0.158], ["O", 0.479, 0.8966, 0.6673], ["O", 0.6129, 0.6161, 0.2404], ["O", 0.9041, 0.4827, 0.2941], ["O", 0.9079, 0.4752, 0.5532], ["Ti", 0.3822, 0.2802, 0.2519], ["O", 0.9679, 0.1335, 0.8921], ["O", 0.7431, 0.0672, 0.0685], ["O", 0.526, 0.2774, 0.6414], ["O", 0.981, 0.7577, 0.2301], ["O", 0.5978, 0.9962, 0.8494], ["Ti", 0.2737, 0.24, 0.8237], ["Ti", 0.7767, 0.546, 0.9287], ["Ti", 0.8639, 0.3987, 0.1392], ["Zr", 0.1126, 0.4655, 0.616], ["O", 0.2206, 0.1084, 0.044], ["O", 0.7484, 0.8473, 0.2605], ["Ti", 0.6828, 0.9627, 0.3697], ["Zr", 0.8301, 0.6796, 0.272], ["O", 0.5465, 0.7647, 0.8333], ["Ti", 0.4379, 0.9324, 0.8457], ["O", 0.7363, 0.3203, 0.1932], ["Ti", 0.0297, 0.0543, 0.7342], ["O", 0.7114, 0.304, 0.4809], ["O", 0.8134, 0.5649, 0.1095], ["Ti", 0.2847, 0.5366, 0.1847], ["O", 0.8089, 0.0227, 0.4579], ["O", 0.7071, 0.7613, 0.6461], ["Ti", 0.8576, 0.3154, 0.7887], ["O", 0.3214, 0.8074, 0.786], ["O", 0.1078, 0.6262, 0.5196], ["O", 0.1527, 0.6024, 0.8042], ["O", 0.1604, 0.3119, 0.9332], ["O", 0.5923, 0.2468, 0.9957], ["O", 0.8576, 0.3675, 0.9629], ["Zr", 0.2881, 0.6969, 0.9346], ["O", 0.2065, 0.5442, 0.0292], ["O", 0.9078, 0.8518, 0.026], ["O", 0.9241, 0.2578, 0.3848], ["Ti", 0.4491, 0.7147, 0.6963], ["Zr", 0.9711, 0.7579, 0.866], ["Ti", 0.6417, 0.185, 0.1387], ["O", 0.2919, 0.5244, 0.5628], ["O", 0.3905, 0.0972, 0.8314], ["O", 0.3924, 0.7474, 0.5183], ["O", 0.3926, 0.5805, 0.3404], ["O", 0.3922, 0.5852, 0.8025], ["Zr", 0.0362, 0.7971, 0.571]]}, "run_times": ["r²SCAN and HSE06 on the channel's crystal in our DFT code (8 atoms): 8 s on 16 vCPUs (Intel Xeon).", "melt and quench of the insulator on the channel with PET-MAD, 10 runs (279 atoms): 669 to 2,172 s each on 16 vCPUs (AMD EPYC, Intel Xeon).", "r²SCAN relaxation of the stack in our DFT code, 10 runs (375 atoms): 197 to 633 s each on 16 vCPUs (AMD EPYC, Intel Xeon).", "melt, quench and vibrations of the glass with PET-MAD, on its energy's gradient, 6 runs (102 atoms): 3,363 to 4,327 s each on 4 vCPUs (AMD EPYC).", "r²SCAN relaxation of the glass in our DFT code, 6 runs (102 atoms): 132 to 402 s each on 16 vCPUs (AMD EPYC).", "levels of the glass in our DFT code, once with HSE06 and twice with dielectric-dependent PBE0, 6 runs (102 atoms): 235 to 548 s each on 16 vCPUs (AMD EPYC)."]}